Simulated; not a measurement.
{"material": "GaN with Ca on 8.33% of the cation sites and Ti on 8.33% of the cation sites, as a (0001) film at -2% biaxial strain", "wanted": "its permittivity, stiffness and piezoelectric constants", "series": ["GaN with 4 X on cation sites and 4 Ti on cation sites, in a cell of 48 formula units, as a film at -2% strain: the element X changes", "GaN with 4 Ca on cation sites and 4 Ti on cation sites, in a cell of 48 formula units, as a film: the strain changes", "GaN with 4 Ca on cation sites and 4 X on cation sites, in a cell of 48 formula units, as a film at -2% strain: the element X changes", "GaN with n Ca on cation sites and n Ti on cation sites, in a cell of 48 formula units, as a film at -2% strain: the number n changes"], "method": "Plane-wave PAW DFT in our DFT code, at 0 K, in a neutral periodic cell of 48 formula units, Ga40Ca4Ti4N48, with a smooth cutoff centred at 570 eV (510 in HSE06). Structures were searched with the learned potential PET-MAD, and relaxed on the forces of r²SCAN+rVV10. The cations are in one fixed quasi-random arrangement. The film is a bulk cell with no surfaces, whose plane is held at this strain from the same composition's stress-free wurtzite phase (positive is tensile). Its height is free. Values in r²SCAN, PBEsol and LDA are each relaxed again in that functional, on its own lattice. Gaps are between the last filled and the first empty level on four k-points that include Γ, after a search for lower electronic states, and HSE06's are on the r²SCAN+rVV10 structures. Optical permittivities and Born charges are by perturbation theory, on k-points that our DFT code refines. The ions' harmonic response, the stiffness and the Berry phases are by finite differences on a shifted 2×2×2 k-mesh.", "definitions": "Permittivities are relative and at fixed strain, stiffnesses are at fixed field, and piezoelectric constants are the proper ones. All are those of one domain, with no part from moving walls, hopping defects or a change of phase. Axis 3 is c, from a cation to the anion that it bonds along c, and the tensors are averaged about it. d33f = e33/C33 and e31f = e31 − e33·C13/C33 are a clamped film's, kt² = e33²/(e33² + ε₀·ε33·C33), and the sound speed is the longitudinal one at open circuit. Stiffnesses are the slopes of the stress in the strained state, and C13 is that of σ3. The effective polar frequency is that at which one vibration with all the Born charges' strength would give the ions' part of the permittivity. The shifts are means along axis 3, for a field or a strain along it, and linearity is tested only there. Coordinations are Hoppe's effective ones.", "known_errors": ["Mean errors of r²SCAN+rVV10 against measurements at room temperature, with marks that were set beforehand: undoped wurtzites' stiffness, 5% on 15 values (mark 10%); undoped wurtzites' piezoelectric constants, 17% on 6 values (mark 20%); undoped wurtzites' static permittivity, 8% on 5 values (mark 15%); d33 in wurtzite alloys other than AlScN, 57% on 4 values (mark 30%), which misses; their gain in d33, 37% on 6 changes with doping (mark 50%); wurtzites' optical permittivity, 12% on 11 values (mark 10%) and 37% on 5 changes with doping (mark 50%), which misses.", "For GaN alone, the sizes were off by these amounts: static permittivity +0 to +1% (2 values); stiffness −2 to +5% (5 values); optical permittivity +1% (1 value).", "Most alloys' measured values are films' or resonators', and laboratories differ by up to about half, so that error may not all be the method's. Strained films, GaN's piezoelectric constants and hosts other than AlN, GaN and ZnO weren't checked against measurements.", "Against denser k-meshes, in three alloys, the semilocal permittivities, stiffnesses and e33 moved by 0.2% at most, and the shears' e by under 2%.", "In 8 polar cells VASP, along our DFT code's patterns of shifts, differed on average by 12.6% in the ions' part of ε33, 1.2% in e33 and 0.3% in C33.", "In 12 nitride alloys, the standard deviation between two or three quasi-random arrangements was 0 to 8% in e33, 1 to 12% in d33f and 0 to 5% in ε33."], "phases": {"wurtzite": {"static_permittivity_33": {"r²SCAN+rVV10": 12.84, "r²SCAN": 12.99, "PBEsol": 13.76, "LDA": 13.18}, "static_permittivity_11": {"r²SCAN+rVV10": 10.23, "r²SCAN": 10.27, "PBEsol": 10.88, "LDA": 10.55}, "optical_permittivity_33": {"r²SCAN+rVV10": 6.03, "r²SCAN": 6.01, "PBEsol": 6.58, "LDA": 6.45}, "optical_permittivity_11": {"r²SCAN+rVV10": 5.67, "r²SCAN": 5.65, "PBEsol": 6.18, "LDA": 6.06}, "e33_C_per_m2": {"r²SCAN+rVV10": 0.84, "r²SCAN": 0.81, "PBEsol": 0.87, "LDA": 0.89}, "e31_C_per_m2": {"r²SCAN+rVV10": -0.49, "r²SCAN": -0.46, "PBEsol": -0.47, "LDA": -0.52}, "e15_C_per_m2": {"r²SCAN+rVV10": -0.43, "r²SCAN": -0.4, "PBEsol": -0.4, "LDA": -0.43}, "d33f_pm_per_V": {"r²SCAN+rVV10": 2.46, "r²SCAN": 2.4, "PBEsol": 2.69, "LDA": 2.55}, "e31f_C_per_m2": {"r²SCAN+rVV10": -0.78, "r²SCAN": -0.73, "PBEsol": -0.77, "LDA": -0.83}, "thickness_coupling_kt2_percent": {"r²SCAN+rVV10": 1.8, "r²SCAN": 1.7, "PBEsol": 1.9, "LDA": 1.9}, "C33_GPa": {"r²SCAN+rVV10": 343, "r²SCAN": 338, "PBEsol": 322, "LDA": 347}, "C11_GPa": {"r²SCAN+rVV10": 329, "r²SCAN": 327, "PBEsol": 311, "LDA": 329}, "C12_GPa": {"r²SCAN+rVV10": 157, "r²SCAN": 153, "PBEsol": 148, "LDA": 160}, "C13_GPa": {"r²SCAN+rVV10": 116, "r²SCAN": 112, "PBEsol": 110, "LDA": 121}, "C44_GPa": {"r²SCAN+rVV10": 73, "r²SCAN": 74, "PBEsol": 69, "LDA": 72}, "sound_speed_along_c_km_per_s": {"r²SCAN+rVV10": 7.81, "r²SCAN": 7.77, "PBEsol": 7.59, "LDA": 7.76}, "gap_eV": {"r²SCAN+rVV10": 2.01, "r²SCAN": 2.01, "PBEsol": 1.72, "LDA": 1.69, "HSE06": 2.94}, "lattice_constants_A": {"r²SCAN+rVV10": [3.174, 5.277], "r²SCAN": [3.181, 5.288], "PBEsol": [3.178, 5.284], "LDA": [3.148, 5.237]}, "what_explains_them_in_r²SCAN+rVV10": {"c_over_a": 1.662, "mean_u": 0.3741, "least_and_most_buckling_of_a_column_A": [0.45, 0.75], "volume_per_cation_site_A3": 23.02, "density_g_per_cm3": 5.731, "by_element": {"Ga": {"coordination": 3.9, "bond_A": 1.932, "bader_charge_e": 1.66, "born_charge_11_33_e": [2.66, 2.81], "shift_against_N_pm_per_MV_per_cm": 0.27, "shift_against_N_pm_per_percent_of_strain": 0.65}, "Ca": {"coordination": 4.0, "bond_A": 2.234, "bader_charge_e": 1.44, "born_charge_11_33_e": [2.22, 2.42], "shift_against_N_pm_per_MV_per_cm": 0.18, "shift_against_N_pm_per_percent_of_strain": 2.33}, "Ti": {"coordination": 3.9, "bond_A": 1.926, "bader_charge_e": 2.04, "born_charge_11_33_e": [3.58, 3.99], "shift_against_N_pm_per_MV_per_cm": 0.46, "shift_against_N_pm_per_percent_of_strain": 1.93}, "N": {"coordination": 3.8, "bond_A": 1.937, "bader_charge_e": -1.67, "born_charge_11_33_e": [-2.7, -2.87]}}, "mean_stress_in_the_plane_GPa": -7.7, "effective_polar_frequency_11_33_per_cm": [552, 482], "ions'_part_of_the_permittivity_33": {"linear": 6.81, "between fields of ±1 MV/cm": 6.81}, "with_the_ions_clamped": {"e33_C_per_m2": -0.97, "C33_GPa": 438}, "ions'_part_of_e33_C_per_m2": {"linear": 1.81, "between strains of ±0.5%": 1.81}}}}, "changes": {"from": "GaN with Ca on 8.33% of the cation sites and Ti on 8.33% of the cation sites, as a (0001) film at 0% biaxial strain", "the wurtzite phase's static permittivity along c": {"r²SCAN+rVV10": -0.17, "r²SCAN": -0.15, "PBEsol": -0.18, "LDA": -0.21, "methods_agree_on_the_sign": "yes"}, "the wurtzite phase's e33, in C/m²": {"r²SCAN+rVV10": -0.3, "r²SCAN": -0.28, "PBEsol": -0.28, "LDA": -0.3, "methods_agree_on_the_sign": "yes"}, "the wurtzite phase's d33 with its plane clamped, in pm/V": {"r²SCAN+rVV10": -1.26, "r²SCAN": -1.2, "PBEsol": -1.3, "LDA": -1.32, "methods_agree_on_the_sign": "yes"}, "the wurtzite phase's thickness coupling kt², in %": {"r²SCAN+rVV10": -1.8, "r²SCAN": -1.6, "PBEsol": -1.7, "LDA": -1.9, "methods_agree_on_the_sign": "yes"}, "the wurtzite phase's C33, in GPa": {"r²SCAN+rVV10": 36, "r²SCAN": 35, "PBEsol": 34, "LDA": 38, "methods_agree_on_the_sign": "yes"}}, "r²SCAN+rVV10_structure_of_the_wurtzite_phase": {"cell_A": [[9.522, 0.0, 0.0], [0.0, 10.995, 0.0], [0.0, 0.0, 10.553]], "fractional_positions": {"Ga": "0.9986 0.9998 0.9992; 0.1655 0.2477 0.9961; 0.0011 0.1647 0.2497; 0.1604 0.4087 0.2534; 0.0000 0.9994 0.5010; 0.1656 0.2515 0.5004; 0.9981 0.1668 0.7485; 0.1647 0.4126 0.7450; 0.0043 0.5004 0.9953; 0.1596 0.7542 0.0067; 0.9973 0.6662 0.2566; 0.1628 0.9211 0.2512; 0.9973 0.5011 0.5057; 0.1606 0.7532 0.4996; 0.0001 0.6676 0.7476; 0.1601 0.9163 0.7545; 0.3319 0.9962 0.9962; 0.5003 0.2550 0.0022; 0.3321 0.1691 0.2441; 0.5021 0.4100 0.2536; 0.4995 0.2484 0.4957; 0.3330 0.1593 0.7536; 0.3283 0.4947 0.0153; 0.5032 0.7481 0.0039; 0.5039 0.9237 0.2557; 0.5045 0.7512 0.4980; 0.4996 0.9130 0.7490; 0.8326 0.2547 0.9928; 0.6673 0.1641 0.2549; 0.6696 0.9981 0.5035; 0.8351 0.2472 0.5005; 0.6663 0.1667 0.7423; 0.8357 0.4177 0.7497; 0.6672 0.5011 0.9978; 0.8380 0.7491 0.9945; 0.8342 0.9205 0.2565; 0.6736 0.5010 0.5018; 0.8367 0.7526 0.5036; 0.6722 0.6696 0.7455; 0.8392 0.9151 0.7479", "Ca": "0.3334 0.0083 0.5038; 0.4994 0.4078 0.7498; 0.3321 0.6683 0.7700; 0.6652 0.0058 0.9903", "Ti": "0.3302 0.6683 0.2322; 0.3292 0.5006 0.4854; 0.8362 0.4148 0.2482; 0.6717 0.6687 0.2513", "N": "0.9970 0.0017 0.1851; 0.1625 0.2494 0.1809; 0.0007 0.1667 0.4350; 0.1561 0.4179 0.4352; 0.9999 0.0044 0.6853; 0.1664 0.2465 0.6870; 0.9975 0.1673 0.9353; 0.1693 0.4155 0.9349; 0.9994 0.4996 0.1856; 0.1581 0.7513 0.1936; 0.9964 0.6626 0.4382; 0.1480 0.9094 0.4279; 0.0012 0.4990 0.6889; 0.1504 0.7586 0.6797; 0.0043 0.6637 0.9365; 0.1629 0.9161 0.9429; 0.3336 0.9990 0.1872; 0.5044 0.2480 0.1877; 0.3302 0.1956 0.4201; 0.5082 0.4201 0.4384; 0.3283 0.9938 0.7130; 0.4953 0.2220 0.6714; 0.3352 0.1678 0.9414; 0.4957 0.4242 0.9645; 0.3296 0.4941 0.2060; 0.5073 0.7511 0.1943; 0.3324 0.6711 0.4226; 0.5185 0.9085 0.4328; 0.3122 0.4943 0.6549; 0.5167 0.7533 0.6763; 0.3292 0.6638 0.9937; 0.4800 0.8993 0.9307; 0.6706 0.0012 0.2019; 0.8335 0.2524 0.1851; 0.6696 0.1669 0.4384; 0.8365 0.4142 0.4304; 0.6711 0.9977 0.6916; 0.8349 0.2529 0.6836; 0.6644 0.1977 0.9212; 0.8365 0.4224 0.9378; 0.6704 0.5011 0.1913; 0.8342 0.7504 0.1868; 0.6737 0.6648 0.4307; 0.8354 0.9163 0.4409; 0.6867 0.5088 0.6795; 0.8370 0.7505 0.6859; 0.6682 0.6663 0.9374; 0.8536 0.9056 0.9279"}}, "run_times": ["one phase's search with PET-MAD, and its r²SCAN+rVV10 relaxations in our DFT code, 2 runs (96 atoms): 123 to 170 s each on 8 vCPUs (AMD EPYC).", "one phase's r²SCAN+rVV10 relaxations in our DFT code as a clamped film, with starts and steps from PET-MAD (96 atoms): 115 s on 8 vCPUs (AMD EPYC).", "r²SCAN+rVV10 relaxations and responses to fields and strains, for 1 phase, in our DFT code (96 atoms): 3,216 s on 16 vCPUs (Intel Xeon).", "the phases relaxed again in r²SCAN, in our DFT code, with steps from PET-MAD (96 atoms): 237 s on 8 vCPUs (Intel Xeon).", "r²SCAN relaxations and responses to fields and strains, for 1 phase, in our DFT code (96 atoms): 80 s on one H100.", "the phases relaxed again in PBEsol, in our DFT code, with steps from PET-MAD (96 atoms): 121 s on 8 vCPUs (Intel Xeon).", "PBEsol relaxations and responses to fields and strains, for 1 phase, in our DFT code (96 atoms): 4,638 s on 16 vCPUs (Intel Xeon).", "the phases relaxed again in LDA, in our DFT code, with steps from PET-MAD (96 atoms): 89 s on 8 vCPUs (Intel Xeon).", "LDA relaxations and responses to fields and strains, for 1 phase, in our DFT code (96 atoms): 60 s on one H100.", "HSE06 single points in our DFT code, with a search for lower electronic states (96 atoms): 13 s on one H100."]}